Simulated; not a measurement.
{"formula": "Ba5Si6", "space_group": "Cmmm", "property": "Bader charges", "method": {"name": "r²SCAN, with Bader's analysis of the density", "program": "our DFT code", "known_error": "In our tests on over 100 crystals, our DFT code's and VASP's mean charges of an element differed by 0.01 e in the median, and by about 0.3 e at most, in perchlorates, where our DFT code's match a calculation with all the electrons."}, "notes": ["Sites are numbered by element in the order of the structure's list, and are given only where an element's atoms differ by 0.05 e or more.", "A Bader charge is not an oxidation state: in a salt it's usually smaller, and in an alloy it also counts how the atoms share the space.", "Our own script averages the atoms' charges, and gives any maximum of the density on a bond between two like atoms of a non-metal or metalloid to those atoms.", "Electrons between the atoms, as in an electride, count as an atom's unless the density has a maximum there."], "structure": {"cell": {"a": 4.116, "b": 31.195, "c": 5.084}, "sites": [["Ba", "2a", 0, 0, 0], ["Ba", "4i", 0, 0.3877, 0], ["Ba", "4j", 0, 0.1961, 0.5], ["Si", "4i", 0, 0.2722, 0], ["Si", "4j", 0, 0.08, 0.5], ["Si", "4j", 0, 0.4611, 0.5]], "relaxed_in": "r²SCAN", "starting_structure": "a calculated one from the Alexandria database"}, "values": {"mean_charges_e": {"Ba": 1.1, "Si": -0.92}, "charges_of_unlike_sites_e": {"Ba1": 1.16, "Ba2": 1.08, "Ba3": 1.09, "Si1": -1.1, "Si2": -0.93, "Si3": -0.72}, "mean_basin_volumes_Å3": {"Ba": 30.2, "Si": 29.2}}, "ground_state": {"method": "r²SCAN", "program": "our DFT code", "energy_above_hull_meV_per_atom": 13, "magnetic_order": "none"}, "run_times": {"this_property": ["Our DFT code, r²SCAN single point with Bader charges (11 atoms, 400 k-points): 11 s on 16 vCPUs (AMD EPYC)."]}}